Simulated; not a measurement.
{"subject": "Diffusion of W in place of Ta, with one Ta vacancy, along the (10-11) twin boundary of TaN (WC type)", "series": ["Vacancies, alone or with a guest, diffusing along the (10-11) twin boundary of TaN (WC type), in which the moving element changes", "Diffusion of W in place of Ta, with one Ta vacancy, along grain boundaries of TaN (WC type), in which the boundary changes"], "method": "Plane-wave PAW r²SCAN, at a cutoff of 510 eV, with no spin–orbit coupling, zero-point energy, tunnelling or entropy. The periodic cell has 256 sites and one defect, 9.7 Å from its images. Its size is fixed, as are the atoms at its second boundary, 15.5 Å away. The perfect crystal's cell has 128 sites, and meshes that are about as dense. A learned potential proposed the defect's forms and the hops between them, some of several atoms at once, within about 4.5 Å of the boundary. An optimiser of ours then relaxed on r²SCAN's forces the forms that might be lowest, and the forms and saddles of the lowest routes, aiming at 0.03 eV/Å, on 4 k-points and with a Gaussian smearing of 0.25 eV. Those runs had no spin. It passed by those of the host's hops that the potential, corrected by the case's DFT results, put about 0.3 eV or more under their route's top. Hops in which atoms pass from site to site in a ring round the cell were left out. Each relaxed hop was traced from end to end, in steps that move no atom by more than about 1 Å, so a short one may have no points but its ends and its top. No frequencies were calculated. Each energy is a single point on 21 k-points, with a search for lower electronic states, extrapolated from a smearing of 0.15 eV. There the program solves a few k-points and interpolates to the rest, and the search's trials take a coarser mesh. The other methods are such single points on r²SCAN's deciding structures, on 21 k-points, scaled to their own volume of TaN: PBEsol (480 eV, lengths × 0.9954) and RPBE (480 eV, lengths × 1.0098). Lengths, charges and moments are r²SCAN's. A route is a chain of hops that carries W on without end, at least partly along the named direction, and its migration barrier is its highest point over that defect's lowest form. A guest and its vacancy or extra atom travel together, within about half the cell's width, so routes on which they part are left out. Of the host's atoms only Ta was sent from site to site, so forms and routes with antisites weren't sought, though any that turned up count. They could raise or lower the barrier. Each migration barrier counts from the lowest state in its own cell, so where the boundary binds the mover it can have a higher one than the crystal and still carry more.", "known_errors": "In random cases without a gap, a second search, twice as hard and on another potential, changed the easiest direction's value by 0.03 eV on average (2% of the mean value), and by over 0.1 eV in 4 of 32, and the other direction's by 0.02 eV on average (1% of the mean value), and by over 0.1 eV in 3 of 32. In tests, mostly of metals' grain boundaries, a new search in a cell of about twice the area changed the easiest direction's value by 0.15 eV on average (8% of the mean value), and by over 0.1 eV in 7 of 12, and the other direction's by 0.13 eV on average (6% of the mean value), and by over 0.1 eV in 3 of 11. One ordered boundary or interface at 0 K isn't a real one, which is more disordered and has many routes.", "lab_check": "Too few measurements could be compared to pass or fail our migration barriers in conducting compounds. The mean error of r²SCAN was 1.56 eV for 3 loosely measured activation energies of guests in films of TiN (205% of their size, with all of ours too high). Such measurements disagree widely, and a film may have open gaps between its grains.", "clean_boundary": {"method": "r²SCAN", "crystal": "WC type", "disorientation_deg": 82.79, "energy_J_m2": 1.628, "excess_volume_A": 0.28, "work_of_separation_J_m2": 4.86, "roomiest_hole_radius_A": 2.07, "roomiest_hole_radius_in_the_bulk_A": 1.84, "repeat_in_coincidence_cells": 1, "found_by": "A search of 859 trials on interatomic potentials, ranked by the learned PET-MAD, varied the grains' slide, the boundary's number of atoms and its repeat, at the crystal's composition. r²SCAN relaxed the lowest candidates, and this is the lowest of those that ended soundly, or the simplest that ties with it."}, "doubts": ["Some of these results are doubtful; see the notes after them."], "in_the_perfect_crystal": [{"defect": "W in place of Ta, with one Ta vacancy", "searched": {"PET-MAD": {"starts": 41, "forms": 15, "paths": 63}, "r²SCAN": {"forms": 12, "paths": 3, "further_tops_looked_at": 2}}, "forms": [{"form": "A", "W": {"neighbours_A": {"N": [2.13, 2.2, 2.2, 2.21, 2.22, 2.22]}, "next_atom_beyond_those_A": 2.88, "Voronoi_volume_A3": 10.4, "from_the_nearest_Ta_site_A": 0.01, "Bader_charge_e": 1.34, "moment_muB": -0.0}, "emptiest_Ta_site_before_it_was_emptied": {"neighbours_A": {"N": [2.23, 2.23, 2.23, 2.23, 2.23, 2.23]}, "next_atom_beyond_those_A": 2.88, "Voronoi_volume_A3": 10.8}, "nearest_atom_to_that_site_now_A": 2.32, "W_to_that_A": 4.12, "over_the_lowest_form_eV": {"r²SCAN": 0.0}}, {"form": "B", "W": {"neighbours_A": {"N": [2.21, 2.21, 2.21, 2.21, 2.21, 2.23]}, "next_atom_beyond_those_A": 2.88, "Voronoi_volume_A3": 10.6, "from_the_nearest_Ta_site_A": 0.0, "Bader_charge_e": 1.28, "moment_muB": -0.01}, "emptiest_Ta_site_before_it_was_emptied": {"neighbours_A": {"N": [2.23, 2.23, 2.23, 2.23, 2.23, 2.23]}, "next_atom_beyond_those_A": 2.88, "Voronoi_volume_A3": 10.8}, "nearest_atom_to_that_site_now_A": 2.33, "W_to_that_A": 5.85, "over_the_lowest_form_eV": {"r²SCAN": 0.07}}, {"form": "C", "W": {"neighbours_A": {"N": [2.18, 2.18, 2.18, 2.25, 2.25, 2.25]}, "next_atom_beyond_those_A": 2.93, "Voronoi_volume_A3": 10.7, "from_the_nearest_Ta_site_A": 0.08, "Bader_charge_e": 1.41, "moment_muB": -0.01}, "emptiest_Ta_site_before_it_was_emptied": {"neighbours_A": {"N": [2.23, 2.23, 2.23, 2.23, 2.23, 2.23]}, "next_atom_beyond_those_A": 2.88, "Voronoi_volume_A3": 10.8}, "nearest_atom_to_that_site_now_A": 2.31, "W_to_that_A": 2.8, "over_the_lowest_form_eV": {"r²SCAN": 0.08}}, {"form": "D", "W": {"neighbours_A": {"N": [2.2, 2.2, 2.2, 2.2, 2.2, 2.2]}, "next_atom_beyond_those_A": 2.88, "Voronoi_volume_A3": 10.5, "from_the_nearest_Ta_site_A": 0.0, "Bader_charge_e": 1.31, "moment_muB": -0.0}, "emptiest_Ta_site_before_it_was_emptied": {"neighbours_A": {"N": [2.23, 2.23, 2.23, 2.23, 2.23, 2.23]}, "next_atom_beyond_those_A": 2.88, "Voronoi_volume_A3": 10.8}, "nearest_atom_to_that_site_now_A": 2.32, "W_to_that_A": 5.87, "over_the_lowest_form_eV": {"r²SCAN": 0.09}}, {"form": "E", "W": {"neighbours_A": {"N": [1.93, 1.93, 1.94]}, "next_atom_beyond_those_A": 3.25, "Voronoi_volume_A3": 14.7, "from_the_nearest_Ta_site_A": 1.44, "Bader_charge_e": 1.33}, "emptiest_Ta_site_before_it_was_emptied": {"neighbours_A": {"N": [2.23, 2.23, 2.23, 2.23, 2.23, 2.23]}, "next_atom_beyond_those_A": 2.88, "Voronoi_volume_A3": 10.8}, "nearest_atom_to_that_site_now_A": 1.44, "W_to_that_A": 1.44, "over_the_lowest_form_eV": {"r²SCAN": 1.31}}], "main_hops": [{"hop": 1, "between_forms": ["C", "E"], "atoms_that_move_A": [["W", 1.36]], "W_at_the_top": {"neighbours_A": {"N": [2.01, 2.01, 2.01]}, "next_atom_beyond_those_A": 2.88, "Voronoi_volume_A3": 13.4, "Bader_charge_e": 1.43}, "top_over_its_two_ends_eV": {"r²SCAN": [2.12, 0.89]}, "top_over_the_lowest_form_eV": {"r²SCAN": 2.19}}, {"hop": 2, "between_forms": ["C", "A"], "atoms_that_move_A": [["Ta", 2.86]], "Ta_at_the_top": {"neighbours_A": {"N": [1.96, 1.98]}, "next_atom_beyond_those_A": 2.51, "Voronoi_volume_A3": 12.8, "Bader_charge_e": 1.89, "moment_muB": -0.2}, "top_over_its_two_ends_eV": {"r²SCAN": [3.82, 3.9]}, "top_over_the_lowest_form_eV": {"r²SCAN": 3.9}}], "lowest_route_in_any_direction": {"hops_in_a_repeat": 8, "repeat_A": 2.88, "highest_hop": 2, "migration_barrier_eV": {"r²SCAN": 3.9, "PBEsol": 3.89, "RPBE": 3.66}}}], "at_the_boundary": [{"defect": "W in place of Ta, with one Ta vacancy", "searched": {"PET-MAD": {"starts": 88, "forms": 93, "paths": 509}, "r²SCAN": {"forms": 18, "paths": 12, "further_tops_looked_at": 7}}, "forms": [{"form": "A", "W": {"height_A": 1.13, "neighbours_A": {"N": [2.06, 2.13, 2.23, 2.26, 2.32]}, "next_atom_beyond_those_A": 2.75, "Voronoi_volume_A3": 11.7, "from_the_nearest_Ta_site_A": 0.02, "Bader_charge_e": 1.05}, "emptiest_Ta_site_before_it_was_emptied": {"height_A": 1.02, "neighbours_A": {"N": [2.13, 2.13, 2.24, 2.24, 2.31, 2.48]}, "next_atom_beyond_those_A": 2.78, "Voronoi_volume_A3": 11.6}, "nearest_atom_to_that_site_now_A": 2.22, "W_to_that_A": 4.04, "over_the_lowest_form_eV": {"r²SCAN": 0.0}}, {"form": "B", "W": {"height_A": 1.09, "neighbours_A": {"N": [2.01, 2.15, 2.26, 2.26, 2.27]}, "next_atom_beyond_those_A": 2.73, "Voronoi_volume_A3": 11.6, "from_the_nearest_Ta_site_A": 0.05, "Bader_charge_e": 1.2, "moment_muB": 0.02}, "emptiest_Ta_site_before_it_was_emptied": {"height_A": 1.02, "neighbours_A": {"N": [2.13, 2.13, 2.24, 2.24, 2.31, 2.48]}, "next_atom_beyond_those_A": 2.78, "Voronoi_volume_A3": 11.6}, "nearest_atom_to_that_site_now_A": 2.2, "W_to_that_A": 3.27, "over_the_lowest_form_eV": {"r²SCAN": 0.14}}, {"form": "C", "W": {"height_A": 1.12, "neighbours_A": {"N": [2.04, 2.12, 2.23, 2.28, 2.29]}, "next_atom_beyond_those_A": 2.75, "Voronoi_volume_A3": 12.2, "from_the_nearest_Ta_site_A": 0.02, "Bader_charge_e": 1.25, "moment_muB": -0.08}, "emptiest_Ta_site_before_it_was_emptied": {"height_A": 1.12, "neighbours_A": {"N": [2.06, 2.16, 2.25, 2.27, 2.27]}, "next_atom_beyond_those_A": 2.78, "Voronoi_volume_A3": 11.9}, "nearest_atom_to_that_site_now_A": 2.02, "W_to_that_A": 2.95, "over_the_lowest_form_eV": {"r²SCAN": 0.88}}, {"form": "D", "W": {"height_A": 1.03, "neighbours_A": {"N": [2.08, 2.11, 2.2, 2.24, 2.33, 2.44]}, "next_atom_beyond_those_A": 2.81, "Voronoi_volume_A3": 11.2, "from_the_nearest_Ta_site_A": 0.06, "Bader_charge_e": 1.33, "moment_muB": 0.03}, "emptiest_Ta_site_before_it_was_emptied": {"height_A": 1.12, "neighbours_A": {"N": [2.06, 2.16, 2.25, 2.27, 2.27]}, "next_atom_beyond_those_A": 2.78, "Voronoi_volume_A3": 11.9}, "nearest_atom_to_that_site_now_A": 2.02, "W_to_that_A": 3.28, "over_the_lowest_form_eV": {"r²SCAN": 0.9}}, {"form": "E", "W": {"height_A": 1.05, "neighbours_A": {"N": [2.11, 2.12, 2.21, 2.21, 2.29, 2.49]}, "next_atom_beyond_those_A": 2.83, "Voronoi_volume_A3": 11.3, "from_the_nearest_Ta_site_A": 0.04, "Bader_charge_e": 1.25, "moment_muB": 0.05}, "emptiest_Ta_site_before_it_was_emptied": {"height_A": 1.12, "neighbours_A": {"N": [2.06, 2.16, 2.25, 2.27, 2.27]}, "next_atom_beyond_those_A": 2.78, "Voronoi_volume_A3": 11.9}, "nearest_atom_to_that_site_now_A": 2.02, "W_to_that_A": 4.08, "over_the_lowest_form_eV": {"r²SCAN": 0.93}}, {"form": "F", "W": {"height_A": 1.03, "neighbours_A": {"N": [2.11, 2.12, 2.21, 2.23, 2.31, 2.34]}, "next_atom_beyond_those_A": 2.8, "Voronoi_volume_A3": 11.1, "from_the_nearest_Ta_site_A": 0.02, "Bader_charge_e": 1.32, "moment_muB": 0.0}, "emptiest_Ta_site_before_it_was_emptied": {"height_A": 3.02, "neighbours_A": {"N": [2.2, 2.2, 2.23, 2.23, 2.23, 2.24]}, "next_atom_beyond_those_A": 2.88, "Voronoi_volume_A3": 10.8}, "nearest_atom_to_that_site_now_A": 2.29, "W_to_that_A": 4.31, "over_the_lowest_form_eV": {"r²SCAN": 1.06}}, {"form": "G", "W": {"height_A": 0.79, "neighbours_A": {"N": [2.04, 2.18, 2.18, 2.32, 2.32]}, "next_atom_beyond_those_A": 2.67, "Voronoi_volume_A3": 11.8, "from_the_nearest_Ta_site_A": 1.51, "Bader_charge_e": 1.48, "moment_muB": -0.0}, "emptiest_Ta_site_before_it_was_emptied": {"height_A": 1.12, "neighbours_A": {"N": [2.06, 2.16, 2.25, 2.27, 2.27]}, "next_atom_beyond_those_A": 2.78, "Voronoi_volume_A3": 11.9}, "nearest_atom_to_that_site_now_A": 1.52, "W_to_that_A": 1.52, "over_the_lowest_form_eV": {"r²SCAN": 2.26}}], "main_hops": [{"hop": 1, "between_forms": ["C", "G"], "atoms_that_move_A": [["W", 1.54]], "W_at_the_top": {"height_A": 0.97, "neighbours_A": {"N": [1.98, 2.09]}, "next_atom_beyond_those_A": 2.31, "Voronoi_volume_A3": 12.6, "Bader_charge_e": 1.43, "moment_muB": 0.75}, "top_over_its_two_ends_eV": {"r²SCAN": [2.2, 0.81]}, "top_over_the_lowest_form_eV": {"r²SCAN": 3.08}}, {"hop": 2, "between_forms": ["B", "D"], "atoms_that_move_A": [["W", 3.23]], "W_at_the_top": {"height_A": 0.38, "neighbours_A": {"N": [1.85, 1.96, 2.22]}, "next_atom_beyond_those_A": 2.58, "Voronoi_volume_A3": 13.9, "Bader_charge_e": 1.34, "moment_muB": -0.21}, "top_over_its_two_ends_eV": {"r²SCAN": [3.82, 3.06]}, "top_over_the_lowest_form_eV": {"r²SCAN": 3.96}}, {"hop": 3, "between_forms": ["F", "E"], "atoms_that_move_A": [["Ta", 2.83]], "Ta_at_the_top": {"height_A": 1.87, "neighbours_A": {"N": [2.0, 2.0]}, "next_atom_beyond_those_A": 2.31, "Voronoi_volume_A3": 13.0, "Bader_charge_e": 1.97, "moment_muB": 0.02}, "top_over_its_two_ends_eV": {"r²SCAN": [3.04, 3.18]}, "top_over_the_lowest_form_eV": {"r²SCAN": 4.1}}], "lowest_route_along_[1-210]": {"hops_in_a_repeat": 8, "repeat_A": {"[1-210]": 2.94, "[10-1-2]": 0.0}, "highest_hop": 1, "migration_barrier_eV": {"r²SCAN": 3.08, "PBEsol": 2.83, "RPBE": 2.98}}, "lowest_route_along_[10-1-2]": {"hops_in_a_repeat": 10, "repeat_A": {"[1-210]": 1.47, "[10-1-2]": 3.85}, "highest_hop": 3, "migration_barrier_eV": {"r²SCAN": 4.1, "PBEsol": 3.95, "RPBE": 3.92}}}], "result": {"in the perfect crystal": {"migration_barrier_eV": {"r²SCAN": 3.9, "PBEsol": 3.89, "RPBE": 3.66}}, "along [1-210]": {"migration_barrier_eV": {"r²SCAN": 3.08, "PBEsol": 2.83, "RPBE": 2.98}}, "along [10-1-2]": {"migration_barrier_eV": {"r²SCAN": 4.1, "PBEsol": 3.95, "RPBE": 3.92}}, "segregation_energy_eV_negative_if_bound": {"r²SCAN": -1.15, "PBEsol": -1.06, "RPBE": -1.13}, "easiest_top_over_the_lowest_state_in_the_perfect_crystal_eV": {"r²SCAN": 1.92, "PBEsol": 1.77, "RPBE": 1.85}, "easiest_direction_less_the_perfect_crystal_eV": {"r²SCAN": -0.82, "PBEsol": -1.05, "RPBE": -0.68}, "agreement": "The methods agree on the sign. In r²SCAN, PBEsol and RPBE the migration barrier is lower along the boundary. They span 0.37 eV, or 35% of the largest.", "with_the_segregation_energy_counted": {"about": "That difference plus the segregation energy is the change in the activation energy of the flux that this defect carries, while it's dilute and in equilibrium with the perfect crystal. A strongly bound one soon fills its sites, and then gains less. Another defect may carry more.", "easiest_direction_less_the_perfect_crystal_eV": {"r²SCAN": -1.97, "PBEsol": -2.12, "RPBE": -1.81}, "agreement": "The methods agree on the sign. In r²SCAN, PBEsol and RPBE that flux has a lower activation energy along the boundary. They span 0.31 eV, or 15% of the largest."}, "log10_rates": {"about": "The common logarithm of (kT/h) exp(−E/kT), per second, with that migration barrier as E. The prefactor is assumed, and entropies and correlation are left out, so it may be off by a few powers of ten. It's for a defect that is already there.", "at_100_C": {"easiest direction": {"r²SCAN": -28.7, "PBEsol": -25.3, "RPBE": -27.4, "spread": 3.4}, "perfect crystal": {"r²SCAN": -39.8, "PBEsol": -39.6, "RPBE": -36.5, "spread": 3.3}}, "at_400_C": {"easiest direction": {"r²SCAN": -9.9, "PBEsol": -8.0, "RPBE": -9.2, "spread": 1.9}, "perfect crystal": {"r²SCAN": -16.1, "PBEsol": -16.0, "RPBE": -14.3, "spread": 1.8}}}}, "structures": {"of": "W in place of Ta, with one Ta vacancy, at the boundary, relaxed in r²SCAN", "cell_A": [[5.873, 7.6913, 0.0], [-5.873, 7.6913, 0.0], [0.0, 0.0, 31.0727]], "boundary_at_z_A": 15.54, "symbols": "N N N N N N N N N N N N N N N N Ta Ta Ta Ta Ta Ta Ta Ta Ta Ta Ta Ta Ta Ta Ta Ta N N N N N N N N N N N N N N N N N N N N N N N N N N N N N N N N N N N N N N N N N N N N N N N N N N N N N N N N N N N N N N N N N N N N N N N N N N N N N N N N N N N N N N N N N N N N N N N N N N N N N N N N N N N N N N N N Ta Ta Ta Ta Ta Ta Ta Ta Ta Ta Ta Ta Ta Ta Ta Ta Ta Ta Ta Ta Ta Ta Ta Ta Ta Ta Ta Ta Ta Ta Ta Ta Ta Ta Ta Ta Ta Ta Ta Ta Ta Ta Ta Ta Ta Ta Ta Ta Ta Ta Ta Ta Ta Ta Ta Ta Ta Ta Ta Ta Ta Ta Ta Ta Ta Ta Ta Ta Ta Ta Ta Ta Ta Ta Ta Ta Ta Ta Ta Ta Ta Ta Ta Ta Ta Ta Ta Ta Ta Ta Ta Ta Ta Ta Ta Ta Ta Ta Ta Ta Ta Ta Ta Ta Ta Ta Ta Ta Ta Ta W", "lowest_form_A": [[-0.73, 3.06, 1.44], [2.2, 0.39, 30.19], [-2.2, 6.9, 1.44], [0.73, 4.24, 30.19], [-3.67, 10.75, 1.44], [-0.73, 8.08, 30.19], [0.73, 6.9, 1.44], [3.67, 4.24, 30.19], [-0.73, 10.75, 1.44], [2.2, 8.08, 30.19], [-2.2, 14.59, 1.44], [0.73, 11.93, 30.19], [2.2, 10.75, 1.44], [5.14, 8.08, 30.19], [0.73, 14.59, 1.44], [3.67, 11.93, 30.19], [2.2, 0.92, 1.12], [-0.73, 2.7, 30.06], [0.73, 4.76, 1.12], [-2.2, 6.55, 30.06], [-0.73, 8.61, 1.12], [-3.67, 10.39, 30.06], [3.67, 4.76, 1.12], [0.73, 6.55, 30.06], [2.2, 8.61, 1.12], [-0.73, 10.39, 30.06], [0.73, 12.45, 1.12], [-2.2, 14.24, 30.06], [5.14, 8.61, 1.12], [2.2, 10.39, 30.06], [3.67, 12.45, 1.12], [0.73, 14.24, 30.06], [2.2, 0.95, 3.37], [0.73, 2.63, 5.26], [0.73, 0.47, 7.17], [-0.74, 2.15, 9.08], [2.2, -0.01, 11.01], [0.64, 1.69, 12.84], [-0.74, 3.47, 14.68], [2.19, 0.82, 17.05], [-0.74, 2.9, 18.89], [0.74, 1.22, 20.79], [0.73, 3.38, 22.7], [2.2, 1.69, 24.61], [-0.73, 3.85, 26.52], [0.73, 2.16, 28.45], [0.73, 4.79, 3.37], [-0.73, 6.48, 5.26], [-0.73, 4.31, 7.17], [-2.2, 6.0, 9.09], [0.74, 3.82, 11.01], [-0.72, 5.51, 12.91], [-2.14, 7.22, 14.64], [0.73, 4.61, 16.96], [-2.2, 6.77, 18.9], [-0.73, 5.07, 20.78], [-0.73, 7.23, 22.7], [0.74, 5.54, 24.61], [-2.2, 7.69, 26.52], [-0.73, 6.01, 28.45], [-0.73, 8.64, 3.37], [-2.2, 10.32, 5.26], [-2.2, 8.16, 7.17], [-3.67, 9.84, 9.08], [-0.72, 7.68, 10.98], [-2.11, 9.38, 12.82], [-3.66, 11.14, 14.69], [-0.73, 8.52, 16.94], [-3.67, 10.61, 18.9], [-2.2, 8.92, 20.78], [-2.2, 11.07, 22.7], [-0.73, 9.38, 24.61], [-3.67, 11.54, 26.52], [-2.2, 9.85, 28.45], [3.67, 4.79, 3.37], [2.2, 6.48, 5.26], [2.2, 4.31, 7.17], [0.74, 5.99, 9.09], [3.67, 3.82, 11.0], [2.21, 5.5, 12.93], [0.73, 7.32, 14.66], [3.67, 4.63, 16.96], [0.73, 6.75, 18.89], [2.2, 5.07, 20.78], [2.2, 7.23, 22.7], [3.67, 5.54, 24.61], [0.74, 7.7, 26.52], [2.2, 6.01, 28.45], [2.2, 8.64, 3.37], [0.74, 10.32, 5.26], [0.74, 8.16, 7.17], [-0.73, 9.84, 9.08], [2.2, 7.67, 10.99], [0.74, 9.36, 12.92], [-0.75, 11.1, 14.66], [2.21, 8.51, 16.96], [-0.72, 10.61, 18.89], [0.74, 8.91, 20.78], [0.74, 11.07, 22.7], [2.2, 9.38, 24.61], [-0.73, 11.54, 26.52], [0.74, 9.85, 28.45], [0.73, 12.48, 3.37], [-0.73, 14.17, 5.26], [-0.73, 12.0, 7.17], [-2.2, 13.68, 9.09], [0.74, 11.53, 10.99], [-0.74, 13.2, 12.92], [-2.18, 15.03, 14.66], [0.75, 12.37, 16.94], [-2.2, 14.44, 18.89], [-0.73, 12.76, 20.78], [-0.73, 14.92, 22.7], [0.74, 13.23, 24.61], [-2.2, 15.39, 26.52], [-0.73, 13.7, 28.45], [5.14, 8.64, 3.37], [3.67, 10.32, 5.26], [3.67, 8.16, 7.17], [2.2, 9.84, 9.08], [5.13, 7.68, 10.98], [3.67, 9.36, 12.93], [2.21, 11.13, 14.66], [5.14, 8.5, 16.99], [2.21, 10.61, 18.89], [3.67, 8.91, 20.78], [3.67, 11.07, 22.7], [5.14, 9.38, 24.61], [2.2, 11.54, 26.52], [3.67, 9.85, 28.45], [3.67, 12.48, 3.37], [2.2, 14.17, 5.26], [2.2, 12.01, 7.18], [0.73, 13.69, 9.09], [3.67, 11.53, 10.99], [2.2, 13.22, 12.93], [0.68, 14.92, 14.65], [3.67, 12.38, 16.94], [0.74, 14.46, 18.91], [2.2, 12.76, 20.78], [2.2, 14.92, 22.7], [3.67, 13.23, 24.61], [0.74, 15.39, 26.52], [2.2, 13.7, 28.45], [0.73, 2.59, 3.02], [0.73, 0.43, 4.94], [-0.74, 2.11, 6.85], [0.74, 3.79, 8.77], [0.72, 1.63, 10.68], [-0.74, 3.31, 12.58], [0.73, 1.28, 18.56], [0.74, 3.43, 20.47], [2.2, 1.74, 22.38], [0.74, 0.05, 24.29], [0.74, 2.21, 26.2], [2.2, 0.52, 28.11], [-0.73, 6.44, 3.02], [-0.73, 4.28, 4.95], [-2.2, 5.96, 6.86], [-0.73, 7.64, 8.76], [-0.73, 5.47, 10.68], [-2.21, 7.19, 12.6], [0.74, 4.98, 14.53], [-2.21, 6.84, 16.61], [-0.74, 5.11, 18.53], [-0.73, 7.27, 20.46], [0.73, 5.58, 22.38], [-0.73, 3.9, 24.29], [-0.73, 6.06, 26.2], [0.74, 4.36, 28.11], [-2.2, 10.28, 3.02], [-2.2, 8.12, 4.94], [-3.67, 9.8, 6.85], [-2.2, 11.48, 8.77], [-2.19, 9.32, 10.67], [-3.67, 10.92, 12.63], [-0.8, 8.79, 14.49], [-3.72, 10.61, 16.58], [-2.2, 8.98, 18.54], [-2.2, 11.12, 20.47], [-0.73, 9.43, 22.38], [-2.2, 7.74, 24.29], [-2.2, 9.9, 26.2], [-0.73, 8.21, 28.11], [2.2, 6.44, 3.02], [2.2, 4.27, 4.95], [0.74, 5.95, 6.86], [2.2, 7.63, 8.77], [2.2, 5.45, 10.69], [0.73, 7.16, 12.58], [3.67, 4.98, 14.53], [0.75, 6.78, 16.64], [2.2, 5.1, 18.54], [2.2, 7.27, 20.47], [3.67, 5.58, 22.38], [2.2, 3.9, 24.29], [2.2, 6.06, 26.2], [3.67, 4.36, 28.11], [0.73, 10.28, 3.02], [0.73, 8.12, 4.95], [-0.73, 9.8, 6.85], [0.74, 11.49, 8.77], [0.74, 9.31, 10.66], [-0.73, 10.99, 12.56], [2.2, 8.84, 14.52], [-0.68, 10.66, 16.64], [0.74, 8.96, 18.54], [0.74, 11.12, 20.46], [2.2, 9.43, 22.38], [0.74, 7.74, 24.29], [0.74, 9.9, 26.2], [2.2, 8.21, 28.11], [-0.73, 14.13, 3.02], [-0.73, 11.97, 4.95], [-2.2, 13.65, 6.86], [-0.74, 15.33, 8.76], [-0.73, 13.17, 10.68], [-2.19, 14.86, 12.58], [0.72, 12.68, 14.54], [-2.22, 14.47, 16.64], [-0.73, 12.82, 18.54], [-0.73, 14.96, 20.47], [0.74, 13.28, 22.38], [-0.73, 11.59, 24.29], [-0.73, 13.75, 26.2], [0.74, 12.05, 28.11], [3.67, 10.28, 3.02], [3.67, 8.12, 4.95], [2.2, 9.8, 6.85], [3.67, 11.49, 8.77], [3.67, 9.32, 10.67], [2.2, 11.02, 12.58], [5.22, 8.85, 14.55], [2.23, 10.66, 16.64], [3.68, 8.96, 18.55], [3.67, 11.12, 20.47], [5.14, 9.43, 22.38], [3.67, 7.74, 24.29], [3.67, 9.9, 26.2], [5.14, 8.21, 28.11], [2.2, 14.13, 3.02], [2.2, 11.97, 4.95], [0.73, 13.65, 6.86], [2.2, 15.33, 8.76], [2.2, 13.18, 10.68], [0.73, 14.89, 12.62], [3.68, 12.68, 14.52], [0.75, 14.54, 16.62], [2.21, 12.83, 18.54], [2.21, 14.97, 20.48], [3.67, 13.28, 22.38], [2.2, 11.59, 24.29], [2.2, 13.75, 26.2], [3.67, 12.05, 28.11], [-0.74, 2.91, 16.66]], "top_of_the_easiest_route_A": [[-0.73, 3.06, 1.44], [2.2, 0.39, 30.19], [-2.2, 6.9, 1.44], [0.73, 4.24, 30.19], [-3.67, 10.75, 1.44], [-0.73, 8.08, 30.19], [0.73, 6.9, 1.44], [3.67, 4.24, 30.19], [-0.73, 10.75, 1.44], [2.2, 8.08, 30.19], [-2.2, 14.59, 1.44], [0.73, 11.93, 30.19], [2.2, 10.75, 1.44], [5.14, 8.08, 30.19], [0.73, 14.59, 1.44], [3.67, 11.93, 30.19], [2.2, 0.92, 1.12], [-0.73, 2.7, 30.06], [0.73, 4.76, 1.12], [-2.2, 6.55, 30.06], [-0.73, 8.61, 1.12], [-3.67, 10.39, 30.06], [3.67, 4.76, 1.12], [0.73, 6.55, 30.06], [2.2, 8.61, 1.12], [-0.73, 10.39, 30.06], [0.73, 12.45, 1.12], [-2.2, 14.24, 30.06], [5.14, 8.61, 1.12], [2.2, 10.39, 30.06], [3.67, 12.45, 1.12], [0.73, 14.24, 30.06], [2.2, 0.95, 3.37], [0.72, 2.63, 5.27], [0.72, 0.47, 7.18], [-0.76, 2.15, 9.1], [2.17, -0.01, 11.01], [0.7, 1.67, 12.95], [-0.76, 3.43, 14.76], [2.19, 0.78, 16.94], [-0.63, 2.93, 18.83], [0.76, 1.23, 20.8], [0.76, 3.39, 22.69], [2.22, 1.7, 24.6], [-0.72, 3.85, 26.51], [0.74, 2.16, 28.44], [0.73, 4.79, 3.37], [-0.75, 6.48, 5.27], [-0.75, 4.31, 7.18], [-2.23, 6.0, 9.1], [0.7, 3.83, 11.02], [-0.77, 5.51, 12.94], [-2.23, 7.27, 14.67], [0.72, 4.81, 16.87], [-2.17, 6.78, 18.89], [-0.7, 5.08, 20.75], [-0.71, 7.23, 22.68], [0.75, 5.54, 24.6], [-2.19, 7.7, 26.51], [-0.73, 6.01, 28.44], [-0.74, 8.64, 3.37], [-2.22, 10.32, 5.27], [-2.22, 8.16, 7.18], [-3.7, 9.84, 9.1], [-0.77, 7.68, 11.0], [-2.24, 9.37, 12.95], [-3.79, 11.1, 14.79], [-0.73, 8.56, 16.95], [-3.65, 10.6, 18.95], [-2.17, 8.92, 20.77], [-2.18, 11.08, 22.69], [-0.72, 9.38, 24.6], [-3.66, 11.54, 26.51], [-2.2, 9.86, 28.44], [3.66, 4.79, 3.37], [2.19, 6.48, 5.27], [2.18, 4.31, 7.18], [0.71, 5.99, 9.1], [3.64, 3.83, 11.01], [2.17, 5.49, 12.95], [0.71, 7.26, 14.65], [3.78, 4.74, 16.94], [0.77, 6.76, 18.86], [2.23, 5.07, 20.76], [2.23, 7.23, 22.68], [3.69, 5.54, 24.6], [0.75, 7.7, 26.51], [2.21, 6.01, 28.44], [2.2, 8.64, 3.37], [0.72, 10.32, 5.27], [0.72, 8.16, 7.18], [-0.76, 9.84, 9.09], [2.18, 7.68, 11.0], [0.7, 9.35, 12.92], [-0.76, 11.09, 14.66], [2.27, 8.56, 16.94], [-0.71, 10.62, 18.88], [0.77, 8.92, 20.77], [0.76, 11.07, 22.69], [2.22, 9.39, 24.6], [-0.72, 11.54, 26.51], [0.74, 9.86, 28.44], [0.73, 12.48, 3.37], [-0.75, 14.17, 5.27], [-0.75, 12.01, 7.18], [-2.23, 13.69, 9.1], [0.7, 11.52, 11.0], [-0.77, 13.2, 12.94], [-2.22, 14.94, 14.66], [0.76, 12.36, 16.96], [-2.17, 14.47, 18.88], [-0.7, 12.77, 20.79], [-0.71, 14.92, 22.69], [0.75, 13.23, 24.6], [-2.19, 15.39, 26.51], [-0.73, 13.7, 28.44], [5.13, 8.64, 3.37], [3.66, 10.32, 5.27], [3.65, 8.16, 7.18], [2.18, 9.84, 9.09], [5.11, 7.68, 11.01], [3.64, 9.35, 12.93], [2.18, 11.11, 14.65], [5.24, 8.52, 16.93], [2.26, 10.62, 18.88], [3.7, 8.92, 20.76], [3.7, 11.08, 22.68], [5.16, 9.39, 24.6], [2.22, 11.54, 26.51], [3.68, 9.86, 28.44], [3.66, 12.48, 3.37], [2.19, 14.17, 5.27], [2.18, 12.01, 7.18], [0.71, 13.69, 9.1], [3.64, 11.52, 11.0], [2.17, 13.2, 12.93], [0.72, 14.97, 14.68], [3.6, 12.47, 16.93], [0.77, 14.45, 18.91], [2.24, 12.76, 20.79], [2.23, 14.92, 22.7], [3.69, 13.23, 24.6], [0.75, 15.39, 26.52], [2.21, 13.7, 28.44], [0.73, 2.59, 3.02], [0.72, 0.43, 4.95], [-0.75, 2.11, 6.86], [0.71, 3.79, 8.78], [0.71, 1.63, 10.7], [-0.77, 3.3, 12.61], [2.17, 1.2, 14.68], [0.79, 1.25, 18.57], [0.78, 3.43, 20.45], [2.23, 1.74, 22.38], [0.75, 0.06, 24.28], [0.75, 2.21, 26.19], [2.21, 0.52, 28.11], [-0.74, 6.44, 3.02], [-0.74, 4.28, 4.95], [-2.22, 5.96, 6.86], [-0.76, 7.64, 8.78], [-0.76, 5.47, 10.69], [-2.24, 7.17, 12.6], [0.7, 4.97, 14.52], [-2.22, 6.84, 16.65], [-0.73, 5.11, 18.47], [-0.7, 7.27, 20.44], [0.76, 5.59, 22.36], [-0.71, 3.9, 24.28], [-0.72, 6.06, 26.19], [0.74, 4.36, 28.11], [-2.21, 10.28, 3.02], [-2.21, 8.12, 4.95], [-3.69, 9.8, 6.86], [-2.23, 11.48, 8.78], [-2.24, 9.32, 10.69], [-3.72, 11.0, 12.63], [-0.76, 8.81, 14.52], [-2.22, 9.01, 18.52], [-2.18, 11.12, 20.46], [-0.71, 9.43, 22.36], [-2.18, 7.74, 24.28], [-2.19, 9.9, 26.19], [-0.73, 8.21, 28.11], [2.2, 6.44, 3.02], [2.19, 4.28, 4.95], [0.72, 5.96, 6.86], [2.18, 7.64, 8.78], [2.17, 5.46, 10.69], [0.7, 7.16, 12.59], [3.61, 4.92, 14.59], [0.77, 6.86, 16.64], [2.25, 5.06, 18.45], [2.24, 7.27, 20.43], [3.7, 5.59, 22.36], [2.22, 3.9, 24.28], [2.22, 6.06, 26.19], [3.68, 4.36, 28.11], [0.73, 10.28, 3.02], [0.72, 8.12, 4.95], [-0.75, 9.8, 6.86], [0.71, 11.48, 8.78], [0.71, 9.32, 10.68], [-0.77, 11.0, 12.59], [2.18, 8.81, 14.53], [-0.65, 10.7, 16.65], [0.77, 8.99, 18.54], [0.77, 11.12, 20.46], [2.23, 9.43, 22.36], [0.76, 7.74, 24.28], [0.75, 9.9, 26.19], [2.21, 8.21, 28.11], [-0.74, 14.13, 3.02], [-0.74, 11.97, 4.95], [-2.22, 13.65, 6.86], [-0.76, 15.33, 8.78], [-0.76, 13.16, 10.69], [-2.23, 14.84, 12.6], [0.7, 12.66, 14.54], [-2.14, 14.51, 16.64], [-0.7, 12.83, 18.55], [-0.7, 14.97, 20.46], [0.76, 13.28, 22.37], [-0.72, 11.59, 24.28], [-0.72, 13.75, 26.19], [0.74, 12.05, 28.11], [3.67, 10.28, 3.02], [3.66, 8.12, 4.95], [2.19, 9.8, 6.86], [3.65, 11.48, 8.78], [3.64, 9.32, 10.69], [2.18, 11.01, 12.59], [5.09, 8.84, 14.58], [2.23, 10.7, 16.64], [3.75, 9.01, 18.5], [3.71, 11.12, 20.44], [5.16, 9.44, 22.37], [3.69, 7.74, 24.28], [3.68, 9.9, 26.19], [5.15, 8.21, 28.11], [2.2, 14.13, 3.02], [2.19, 11.97, 4.95], [0.72, 13.65, 6.86], [2.18, 15.33, 8.78], [2.17, 13.17, 10.69], [0.71, 14.87, 12.61], [3.64, 12.65, 14.55], [0.77, 14.52, 16.66], [2.23, 12.83, 18.55], [2.24, 14.97, 20.47], [3.7, 13.28, 22.36], [2.22, 11.59, 24.28], [2.22, 13.75, 26.19], [3.68, 12.05, 28.11], [0.27, 2.91, 16.51]]}, "notes_on_the_results": {"doubts": ["For W in place of Ta, with one Ta vacancy, at the boundary: the final single point at its highest point along [1-210] is magnetic, which lowers it by 0.12 eV in r²SCAN, and it wasn't relaxed in that state.", "For W in place of Ta, with one Ta vacancy, at the boundary: the final single point at its highest point along [10-1-2] is magnetic, which lowers it by 0.05 eV in r²SCAN, and it wasn't relaxed in that state.", "For W in place of Ta, with one Ta vacancy, in the perfect crystal: the final single point at its highest point in any direction is magnetic, which lowers it by 0.08 eV in r²SCAN, and it wasn't relaxed in that state."]}, "run_times": ["search for forms and paths on the learned potential PET-MAD (255 atoms): 3,854 s on 16 vCPUs (Intel Xeon).", "r²SCAN relaxations of forms, paths and saddles in the DFT code, 14 runs (255 atoms): 29 to 196 s each on one H100.", "force constants on the learned potential PET-MAD, from which DFT's optimiser starts, 13 runs (255 atoms): 98 to 430 s each on 8 vCPUs (AMD EPYC, Intel Xeon).", "search for forms and paths on the learned potential PET-MAD, 15 runs (127 to 255 atoms): 2 to 3,713 s each on 8 vCPUs (AMD EPYC, Intel Xeon).", "r²SCAN single point, with a search for lower electronic states, in the DFT code, 17 runs (127 to 255 atoms): 43 to 351 s each on one H100.", "PBEsol stresses of the perfect crystal, for its lattice, in the DFT code (2 atoms): 7 s on 16 vCPUs (AMD EPYC).", "PBEsol single point, with a search for lower electronic states, in the DFT code, 5 runs (127 to 255 atoms): 28 to 90 s each on one H100.", "RPBE stresses of the perfect crystal, for its lattice, in the DFT code (2 atoms): 10 s on 16 vCPUs (AMD EPYC).", "RPBE single point, with a search for lower electronic states, in the DFT code, 5 runs (127 to 255 atoms): 45 to 137 s each on one H100.", "r²SCAN single point, with a search for lower electronic states, in the DFT code (256 atoms): 68 s on one H200.", "PBEsol single point, with a search for lower electronic states, in the DFT code (256 atoms): 47 s on one H200.", "RPBE single point, with a search for lower electronic states, in the DFT code (256 atoms): 43 s on one H200.", "r²SCAN relaxations of forms, paths and saddles in the DFT code, 16 runs (127 atoms): 484 to 2,084 s each on 8 vCPUs (AMD EPYC 9755).", "r²SCAN single point, with a search for lower electronic states, in the DFT code (128 atoms): 491 s on 16 vCPUs (AMD EPYC).", "PBEsol single point, with a search for lower electronic states, in the DFT code (128 atoms): 308 s on 16 vCPUs (AMD EPYC).", "RPBE single point, with a search for lower electronic states, in the DFT code (128 atoms): 261 s on 16 vCPUs (AMD EPYC)."]}